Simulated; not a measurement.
{"step": "Hf(NH3)F4* → Hf(NH2)F4* + H*", "face": "HfN(100)", "about": "Part of a network of reactions for the thermal atomic layer deposition of HfN on itself. The slab was cut from the crystal at rev-vdW-DF2's lattice (a = 4.529 Å), and is 6.9 Å thick, with its lowest 50% of atoms held and Hf and N outermost. In rev-vdW-DF2 it had the lowest surface energy of 6 endings with the film's own formula, of 6 low-index faces that aren't polar, each in its smallest cell. In rev-vdW-DF2's tests of this slab with Cl, CO and an adatom, a finer k-mesh than the energies' moved an energy of adsorption by up to 0.02 eV (1.1%), a wider cell (where the site was the same) by 0.01 eV (0.6%), and more held layers by 0.07 eV (3.0%), where the percentages are of those energies' mean size. Its low work function can bring the program's warning of density in the vacuum, but 7.5 Å more vacuum moved the energies of NH₃, NH₂ and Br by at most 0.001 eV (0.1% of their binding). Vibrations are taken on a rigid slab, so by the reduced mass the stretch of a bond to one of its N, other than H's, can be a quarter or more too low.", "method": "Plane-wave PAW DFT in our DFT code. rev-vdW-DF2 made the structures and vibrations, from starts that learned potentials proposed, and r²SCAN+rVV10, optB88-vdW and RPBE are single points on those structures. optB88-vdW is close kin to rev-vdW-DF2, so their agreement shows little, and RPBE has no dispersion, so it binds large fragments too weakly. A star marks what is adsorbed. Each fragment is alone in its cell on a clean face, where a film that grows is crowded and rough. Energies are electronic, with no zero-point energy unless they say so. The slab is Hf40N40, with its lowest 40 atoms held, in a cell of 1.03 nm² by 25 Å, with a dipole correction. Its k-mesh is 2×2 shifted for structures and 3×3 for energies, which are extrapolated from a Gaussian smearing of 0.2 eV. Each energy had a search for lower electronic states. rev-vdW-DF2's also tested for a magnet, and the other methods have spin only where it found one. Wavenumbers are with the slab held still, so by the reduced mass the stretch of a bond to one of its atoms is too low, by up to about half where that atom is much the lighter. Reactants and products are each at their lowest found, and apart, from runs that aren't among those timed here. Atoms count as bonded within 1.22 times the sum of their covalent radii plus 0.1 Å, and hollows of different stacking aren't told apart.", "search": "The learned potential PET-MAD began 18 scans and 40 guesses with the bonds half made, and refined the lowest, which it also tried at 24 other places. Another learned potential climbed from 32 copies of the lowest tops. DFT tried 4 of the lowest paths, and a lower one may exist. Moves between sites and conformers are taken to be faster than the step. One calculator jumped between all these structures, which is the likely cause of any warning on its trajectory's energy.", "known_errors": ["Against 15 barriers of small molecules on Ru, Rh, Ir and NiAl, derived from measurements (three are those of functionals that match molecular beams, one of them RPBE), the mean absolute error was 0.41 eV (46% of the mean size) in rev-vdW-DF2, 0.50 (55%) in r²SCAN+rVV10, 0.35 (39%) in optB88-vdW and 0.16 (18%) in RPBE. On average rev-vdW-DF2 put the 7 from the gas 0.56 eV (77%) too low, the 5 splittings on the surface 0.29 eV (31%) too low and the 3 recombinations 0.28 eV (22%) too high. In rev-vdW-DF2, 29 differences between them of over 0.2 eV (0.87 on average) were 58% off, and 86% had the right sign. So rev-vdW-DF2 missed our pass mark (0.2 eV and 25%, with differences under 50% off and 85% right in sign). RPBE met it. Trends between faces are barely tested. No measured case had a halogen, a precursor or a large ligand, or was on Mo or a silicide.", "In all 26 whole reactions that were checked against tabulated enthalpies (of metal halides, carbonyls and RuO₄), all four methods put the way from the gaseous precursor to the film too far uphill, by a mean 1.6 to 1.9 eV a molecule (47% to 57% of the mean size). Their spread doesn't show this error, and how it's shared among the steps is unknown.", "A random 162 steps were searched again on PET-MAD alone, about three times as hard and from another seed. In rev-vdW-DF2 its top was over 0.1 eV lower (about 14% of a typical barrier) in 24, and that much higher in 11. Only 10 of the lower ones were converged saddles that lead to the products, and those were at most 0.5 eV lower.", "As a test of the program alone, VASP made r²SCAN+rVV10 single points on the same structures for 1099 steps of smaller fragments without spin. Its barriers differed from our DFT code's by a mean 0.004 eV (0.6% of their mean size), and by at most 0.03."], "outcome": "The top is a saddle that was converged on DFT's forces, with a negative curvature along its mode. DFT relaxations from its two sides gave the structures before and after it. Those could stop at 0.05 eV/Å, so either may be a shelf and no true minimum.", "top_above_the_reactants_eV": {"rev-vdW-DF2": 1.08, "r²SCAN+rVV10": 1.08, "optB88-vdW": 1.08, "RPBE": 1.2, "range": "0.12 eV, 11% of their mean size (0.00 eV without RPBE)"}, "reaction_energy_eV": {"rev-vdW-DF2": -1.36, "r²SCAN+rVV10": -1.72, "optB88-vdW": -1.52, "RPBE": -1.42, "range": "0.36 eV, 24% of their mean size (0.36 eV without RPBE)", "signs": "agree"}, "rates": {"about": "By transition-state theory, at kT/h over the highest in free energy of the top and the two sides, with no tunnelling, diffusion or count of equivalent paths. Where two fragments meet, a constant is per site, and is to be multiplied by both coverages. The adsorbate's atoms vibrate harmonically on a rigid slab, with imaginary modes and those under 50 cm⁻¹ raised to that, which understates the entropy of what is loosely bound.", "°C": [200, 300, 400], "forward": {"rev-vdW-DF2_zero_point_change_to_the_top_eV": -0.17, "rev-vdW-DF2_prefactor_over_the_top_at_300_°C_per_s": "3.9e+11", "log10_rate_constant_per_s": {"rev-vdW-DF2": [1.9, 3.6, 4.8], "r²SCAN+rVV10": [1.9, 3.6, 4.8], "optB88-vdW": [1.9, 3.6, 4.8], "RPBE": [0.6, 2.5, 3.9], "range": [1.3, 1.1, 0.9], "range_without_RPBE": [0.0, 0.0, 0.0]}}, "backward": {"rev-vdW-DF2_zero_point_change_to_the_top_eV": -0.01, "rev-vdW-DF2_prefactor_over_the_top_at_300_°C_per_s": "1.1e+13", "log10_rate_constant_per_s": {"rev-vdW-DF2": [-12.9, -8.3, -5.1], "r²SCAN+rVV10": [-16.7, -11.5, -7.8], "optB88-vdW": [-14.6, -9.7, -6.3], "RPBE": [-14.8, -9.9, -6.5], "range": [3.8, 3.2, 2.7], "range_without_RPBE": [3.8, 3.2, 2.7]}}}, "in_rev-vdW-DF2": {"apart": {"Hf(NH3)F4*": "Hf to 4 Hf and 1 N; F to 1 Hf (×4)", "Hf(NH2)F4*": "Hf to 4 Hf and 1 N; F to 1 Hf (×3); N to 1 Hf", "H*": "H to 1 Hf"}, "along_the_path": {"before": {"eV_against_the_top_on_the_structures_mesh": -0.53, "parting_N6–H9_Å": 1.04, "bonded": "Hf to 4 Hf and 1 N; F to 1 Hf (×3); N to 1 Hf"}, "top": {"eV_against_the_top_on_the_structures_mesh": 0.0, "parting_N6–H9_Å": 1.34, "bonded": "Hf to 4 Hf and 1 N; F to 1 Hf (×3); N to 1 Hf; H to 1 Hf"}, "after": {"eV_against_the_top_on_the_structures_mesh": -2.55, "parting_N6–H9_Å": 3.17, "bonded": "Hf to 4 Hf and 1 N; F to 1 Hf (×3); N to 1 Hf; H to 1 Hf"}}, "at_the_top": {"bonds_to_the_slab_Å": {"Hf1–N(s)": [2.21], "Hf1–Hf(s)": [3.31, 3.31, 3.32, 3.32], "F2–Hf(s)": [2.23], "F3–Hf(s)": [2.22], "F5–Hf(s)": [2.2], "N6–Hf(s)": [2.52], "H9–Hf(s)": [2.1]}, "own_bonds_Å": {"Hf1–F2": 2.05, "Hf1–F3": 2.06, "Hf1–F4": 1.95, "Hf1–F5": 2.07, "Hf1–N6": 2.3, "N6–H7": 1.03, "N6–H8": 1.03, "N6–H9": 1.34}, "bader_charge_e": -0.85, "bader_charges_e": {"Hf1": 2.57, "F2": -0.77, "F3": -0.77, "F4": -0.71, "F5": -0.76, "N6": -1.18, "H7": 0.37, "H8": 0.39, "H9": 0.0}, "work_function_eV": {"clean": 2.87, "with_it": 3.66}, "d_band_centre_of_the_bonded_atoms_when_clean_eV": 1.44, "largest_move_of_a_slab_atom_Å": 0.13, "wavenumbers_cm-1": "1310i 69 73 90 104 115 126 136 153 187 280 305 313 348 407 414 424 437 447 573 606 795 1108 1292 1505 3316 3396", "structure_Å": "Hf1 0.00 0.00 2.28; F2 1.00 1.79 2.14; F3 -0.89 -1.86 2.12; F4 -0.11 0.02 4.22; F5 -1.85 0.93 2.12; N6 1.93 -1.23 2.45; H7 2.74 -0.74 2.86; H8 1.64 -1.93 3.15; H9 2.47 -2.19 1.68; Hf(s) 1.07 2.08 -0.07; Hf(s) 2.09 -1.09 -0.06; Hf(s) -2.07 1.06 -0.07; Hf(s) -1.02 -2.08 -0.08; N(s) 0.02 0.01 0.07"}}, "run_times": ["a search for a fragment's poses with the learned potential PET-MAD (89 atoms): 747 s on 16 vCPUs (Intel Xeon).", "a search for a step's saddles with the learned potential PET-MAD (89 atoms): 672 s on 16 vCPUs (Intel Xeon).", "rev-vdW-DF2 search for a saddle and its ends in our DFT code, with the learned potential PET-MAD choosing the steps, 2 runs (89 atoms): 1,301 s each on 16 vCPUs (AMD EPYC, Intel Xeon).", "rev-vdW-DF2 relaxation of a slab in our DFT code (80 atoms): 41 s on 16 vCPUs (AMD EPYC).", "rev-vdW-DF2 single point on a slab in our DFT code, with a search for lower electronic states, 3 runs (80 to 89 atoms): 50 to 641 s each on 16 vCPUs (AMD EPYC, Intel Xeon).", "r²SCAN+rVV10 single point on a slab in our DFT code, with a search for lower electronic states, 2 runs (80 to 89 atoms): 179 to 185 s each on 16 vCPUs (AMD EPYC).", "optB88-vdW single point on a slab in our DFT code, with a search for lower electronic states, 2 runs (80 to 89 atoms): 68 to 94 s each on 16 vCPUs (AMD EPYC, Intel Xeon).", "RPBE single point on a slab in our DFT code, with a search for lower electronic states, 2 runs (80 to 89 atoms): 60 to 113 s each on 16 vCPUs (AMD EPYC).", "searches for saddles and their ends with a learned potential, and not DFT (89 atoms): 27 s on one shared H100.", "rev-vdW-DF2 force constants of an adsorbate by finite differences in our DFT code, 2 runs (89 atoms): 576 to 617 s each on 16 vCPUs (Intel Xeon)."]}